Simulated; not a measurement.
{"reaction": "[AlMe2(SH)]2 → 2 AlMe2(SH)", "what": "Splitting the dimer of dimethyl(sulfanyl)aluminium, in the gas", "ligands": {"Me": "methyl", "SH": "sulfanyl"}, "about": "Each species is calculated as one uncharged molecule in vacuum, in its lowest form found, whatever its form in a real solid, liquid or vapour. Molecules are chosen to fill series, and some have never been made.", "series": ["Splitting the dimer of MMe2(SH), in the gas", "Splitting the dimer of Al(SH)Z2, in the gas", "Splitting the dimer of AlMe2Z, in the gas"], "method": {"program": "The DFT code, in Gaussian basis sets, with all electrons and scalar relativity (X2C).", "structures": "Shapes, conformers and spins were searched with the learned potential OrbMol-v2. The lowest few of each spin were then relaxed in PBE0-D3(BJ), which also gave the harmonic vibrations. That used x2c-TZVPPall on C and H, and the energies' basis on other atoms.", "energies": "Single points on those structures, each with a search for lower electronic states, in x2c-TZVPPall (quadruple zeta from K on) with added diffuse functions, and with no counterpoise correction. Open shells are unrestricted, and so is a singlet where that lowers it. Each species has the spin that is lowest in ωB97M-V, which is the main method. ωB97M(2) is a double hybrid.", "CCSD(T)": "On restricted Hartree–Fock orbitals, in x2c-TZVPPall, plus MP2's change on going to x2c-QZVPPall with added diffuse functions. Hf to Hg instead have cc-pwCVTZ-PP and cc-pwCVQZ-PP, with core potentials. The valence is correlated, with any shells just under it, and the rest is frozen. It isn't extrapolated to a complete basis.", "thermal_terms": "An ideal gas at 1 bar, of rigid rotors with PBE0-D3(BJ)'s unscaled harmonic vibrations. The entropy of modes under about 100 cm⁻¹ is damped by Grimme's formula. Only one conformer counts, so entropies and free energies of floppy molecules are rough. All the methods share these terms, and the spin–orbit shift.", "charges_and_bond_orders": "Intrinsic charges and spin populations come from the DFT code's own form of intrinsic atomic orbitals, and bond orders are Wiberg–Mayer indices in similar orbitals.", "spin_orbit_coupling": "Only degenerate radicals' first-order lowering is counted, from their PBE0 orbitals, or for a free atom from the DFT code's built-in PBE atom."}, "check_against_measurements": "This reaction counts as unchecked, as the check had too few cases like it. On 20 measured enthalpies of splitting dimers (halides of Li, Na, K, Al, Ga, In, Sn and Fe, and Al2Me6), ωB97M-V is off by a mean of 5 kJ/mol (3.1%), and passes the marks that were set beforehand.", "check_of_the_search": "Of 139 random reactions that were searched again, with 2.5 times the effort and other random starts, 0 of 263 species and 2 of 32 saddles came out over 4 kJ/mol lower. The largest fall in a barrier was 41 kJ/mol (13%). The reaction enthalpies moved by a mean of 0.1 kJ/mol (0.04%). That leaves out 1 whose repeat hadn't ended.", "products_less_reactants": {"enthalpy_at_298_K_kJ_per_mol": {"ωB97M-V": 155.0, "PBE0-D3(BJ)": 166.7, "r²SCAN-D4": 159.9, "ωB97M(2)": 153.2, "CCSD(T)": 153.9}, "agreement": "The 5 values agree on its sign. They span 13 kJ/mol, or 9% of ωB97M-V's.", "its_parts_kJ_per_mol": {"ωB97M-V electronic energy": 161.5, "spin–orbit shift": 0.0, "PBE0-D3(BJ) zero-point energy": -8.5, "heating to 298 K": 2.0}, "PBE0-D3(BJ)_entropy_at_298_K_J_per_mol_K": 212, "ωB97M-V_Gibbs_energy_at_1_bar_kJ_per_mol": {"298 K": 92, "500 K": 50, "700 K": 9}, "D3(BJ)_dispersion's_part_of_PBE0's_value_kJ_per_mol": 24.6}, "ceilings_on_the_rate": {"method": "A rough ceiling, as no path was searched: the equilibrium constant, times the rate at which the two products would rejoin if every collision of hard spheres 5 Å across did so, and at most kT/h. A barrier to rejoining, a change of spin or the need to line up makes the real rate lower, perhaps by powers of ten. It's the forward rate alone, in the high-pressure limit, so a small molecule at a reactor's pressure can be far slower, and a surface far faster. The rates aren't checked against measurements, and an error of 10 kJ/mol changes one 8-fold at 300 °C. The methods share their entropies, whose error can be tenfold too, and isn't in the spread.", "200 °C": {"log10_of_the_rate_per_s": {"ωB97M-V": 3.3, "PBE0-D3(BJ)": 2.1, "r²SCAN-D4": 2.8, "ωB97M(2)": 3.5, "CCSD(T)": 3.5}, "spread_across_methods_in_powers_of_ten": 1.5, "in_ωB97M-V": {"set_by": "the products' parting", "ΔH_kJ_per_mol": 153, "log10_of_the_prefactor_of_exp(−ΔH/RT)_per_s": 20.2}}, "300 °C": {"log10_of_the_rate_per_s": {"ωB97M-V": 6.2, "PBE0-D3(BJ)": 5.2, "r²SCAN-D4": 5.8, "ωB97M(2)": 6.4, "CCSD(T)": 6.3}, "spread_across_methods_in_powers_of_ten": 1.2, "in_ωB97M-V": {"set_by": "the products' parting", "ΔH_kJ_per_mol": 151, "log10_of_the_prefactor_of_exp(−ΔH/RT)_per_s": 20.0}}, "400 °C": {"log10_of_the_rate_per_s": {"ωB97M-V": 8.2, "PBE0-D3(BJ)": 7.3, "r²SCAN-D4": 7.9, "ωB97M(2)": 8.4, "CCSD(T)": 8.3}, "spread_across_methods_in_powers_of_ten": 1.0, "in_ωB97M-V": {"set_by": "the products' parting", "ΔH_kJ_per_mol": 150, "log10_of_the_prefactor_of_exp(−ΔH/RT)_per_s": 19.9}}}, "species": [{"species": "[AlMe2(SH)]2", "name": "dimethyl(sulfanyl)aluminium dimer", "formula": "C4H14Al2S2", "spin": "singlet", "starts_relaxed": {"by the learned potential": 64, "by DFT, until clearly higher": 4}, "in_PBE0-D3(BJ)": {"bonds_to_the_centre": [{"ligand": "Me", "count": 4, "distances_Å": {"Al–C": 1.951}, "bond_order": 0.83, "relaxed_force_constant_N_per_m": 231, "ligand's_intrinsic_charge_e": -0.38}, {"ligand": "SH", "count": 2, "binds": "bridging", "distances_Å": {"Al–S": [2.384, 2.385]}, "sum_of_those_bonds'_orders": 1.19, "ligand's_intrinsic_charge_e": -0.17}], "angles_degrees": {"C–Al–C": [127], "C–Al–S": [106, 109], "S–Al–S": [95]}, "distance_between_the_centres_Å": 3.177, "bond_order_between_the_centres": 0.06, "centre's_charge_e": {"intrinsic": 0.93, "Bader": 2.31}, "dipole_moment_D": 1.45, "highest_filled_level_eV": -7.73, "orbital_gap_eV": 7.09, "zero_point_energy_kJ_per_mol": 431.0, "entropy_at_298_K_J_per_mol_K": 516, "strongest_harmonic_infrared_bands_[cm⁻¹,km/mol]": [[313, 74], [716, 442], [731, 136], [1222, 112], [3115, 87]], "atoms_Å": "Al 0.000 0.000 0.000; C -1.345 -0.785 1.175; H -0.919 -1.524 1.859; H -1.832 -0.020 1.786; H -2.126 -1.290 0.599; C -0.290 1.349 -1.382; H -0.998 0.992 -2.136; H -0.706 2.266 -0.955; H 0.631 1.622 -1.904; S 1.776 0.711 1.422; H 2.410 1.435 0.485; Al 2.751 -1.374 0.797; C 2.327 -2.618 2.240; H 1.263 -2.618 2.490; H 2.596 -3.643 1.968; H 2.875 -2.367 3.152; C 4.509 -1.046 0.010; H 5.218 -0.693 0.764; H 4.923 -1.962 -0.421; H 4.480 -0.296 -0.786; S 1.191 -1.836 -0.946; H 1.826 -1.110 -1.882"}}, {"species": "AlMe2(SH)", "name": "dimethyl(sulfanyl)aluminium", "formula": "C2H7AlS", "spin": "singlet", "starts_relaxed": {"by the learned potential": 24, "by DFT, until clearly higher": 1}, "in_PBE0-D3(BJ)": {"bonds_to_the_centre": [{"ligand": "Me", "count": 2, "distances_Å": {"Al–C": 1.949}, "bond_order": 0.83, "relaxed_force_constant_N_per_m": 232, "ligand's_intrinsic_charge_e": -0.37}, {"ligand": "SH", "count": 1, "distances_Å": {"Al–S": 2.196}, "bond_order": 1.06, "relaxed_force_constant_N_per_m": 208, "ligand's_intrinsic_charge_e": -0.29}], "angles_degrees": {"C–Al–C": [125], "C–Al–S": [116, 119]}, "centre's_charge_e": {"intrinsic": 1.04, "Bader": 2.28}, "dipole_moment_D": 1.69, "highest_filled_level_eV": -7.48, "orbital_gap_eV": 6.91, "zero_point_energy_kJ_per_mol": 211.3, "entropy_at_298_K_J_per_mol_K": 364, "strongest_harmonic_infrared_bands_[cm⁻¹,km/mol]": [[607, 31], [681, 49], [735, 96], [748, 148], [1220, 48]], "atoms_Å": "Al 0.000 0.000 0.000; C 0.366 -0.721 -1.773; H -0.498 -1.250 -2.184; H 1.189 -1.442 -1.726; H 0.660 0.054 -2.484; C -1.281 -0.750 1.259; H -1.447 -0.103 2.123; H -2.247 -0.932 0.781; H -0.929 -1.716 1.634; S 1.122 1.757 0.691; H 1.832 1.876 -0.442"}}], "notes_on_the_results": {"remarks": ["The dimer is bridged by 2 SH."]}, "run_times": ["search over shapes, conformers and spins, with the learned potential OrbMol-v2, 2 runs (11 to 22 atoms): 33 to 276 s each on 4 vCPUs (AMD EPYC).", "PBE0-D3(BJ) relaxations and vibrations, in the DFT code (22 atoms): 432 s on 8 vCPUs (AMD EPYC).", "single points in four functionals, with PBE0's charges and bond orders, in the DFT code (22 atoms): 97 s on 8 vCPUs (AMD EPYC).", "PBE0-D3(BJ) relaxations and vibrations, in the DFT code (11 atoms): 56 s on 4 vCPUs (AMD EPYC).", "single points in four functionals, with PBE0's charges and bond orders, in the DFT code (11 atoms): 43 s on 4 vCPUs (AMD EPYC).", "CCSD(T) in a triple-zeta basis, and MP2 in a quadruple-zeta one, in the DFT code (22 atoms): 291 s on 32 vCPUs (AMD EPYC).", "CCSD(T) in a triple-zeta basis, and MP2 in a quadruple-zeta one, in the DFT code (11 atoms): 29 s on 8 vCPUs (AMD EPYC)."]}